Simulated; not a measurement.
{"formula": "C8H6ClN3O", "space_group": "P-1", "property": "electric field gradients and quadrupole couplings", "method": {"name": "r²SCAN+rVV10", "program": "dft", "known_error": "In our tests on 74 crystals, 83 quadrupole couplings of various elements lay typically 10% from the measured ones, and within 25% four times in five, though small ones can be far off."}, "notes": ["The gradients are for atoms at rest. Vzz is the tensor's principal value of largest size. A coupling is the size of eQVzz/h, for the isotope's tabulated quadrupole moment Q (Stone, IAEA, INDC(NDS)-0833, 2021). A site's number counts its element's sites in the structure's order.", "Our tests had no ²H, and no ¹⁴N in a molecule. Where water or a CH₃, NH₃ or NH₄ group turns, a measured coupling is an average, and can be far smaller.", "The remaining notes are on the crystal's structure and ground state.", "In a crystal of molecules, the gap in r²SCAN+rVV10 was typically 35 to 45% narrower than by G₀W₀ in our tests."], "caution": "Some of these results are doubtful; see the notes after them.", "values": {"sites": {"C1": {"Vzz_1e21_V_per_m2": -3.07, "asymmetry": 0.31}, "C2": {"Vzz_1e21_V_per_m2": 2.49, "asymmetry": 0.22}, "C3": {"Vzz_1e21_V_per_m2": -1.32, "asymmetry": 0.84}, "C4": {"Vzz_1e21_V_per_m2": 2.56, "asymmetry": 0.32}, "C5": {"Vzz_1e21_V_per_m2": -3.53, "asymmetry": 0.93}, "C6": {"Vzz_1e21_V_per_m2": 2.65, "asymmetry": 0.36}, "C7": {"Vzz_1e21_V_per_m2": 2.61, "asymmetry": 0.2}, "C8": {"Vzz_1e21_V_per_m2": -2.51, "asymmetry": 0.22}, "H1": {"Vzz_1e21_V_per_m2": 2.88, "asymmetry": 0.07, "isotope": "2H", "quadrupole_coupling_size_MHz": 0.199, "highest_NQR_line_MHz": 0.153}, "H2": {"Vzz_1e21_V_per_m2": 2.57, "asymmetry": 0.2, "isotope": "2H", "quadrupole_coupling_size_MHz": 0.177, "highest_NQR_line_MHz": 0.142}, "H3": {"Vzz_1e21_V_per_m2": 2.9, "asymmetry": 0.05, "isotope": "2H", "quadrupole_coupling_size_MHz": 0.201, "highest_NQR_line_MHz": 0.153}, "H4": {"Vzz_1e21_V_per_m2": 2.86, "asymmetry": 0.06, "isotope": "2H", "quadrupole_coupling_size_MHz": 0.198, "highest_NQR_line_MHz": 0.151}, "H5": {"Vzz_1e21_V_per_m2": 2.9, "asymmetry": 0.05, "isotope": "2H", "quadrupole_coupling_size_MHz": 0.2, "highest_NQR_line_MHz": 0.153}, "H6": {"Vzz_1e21_V_per_m2": 2.77, "asymmetry": 0.1, "isotope": "2H", "quadrupole_coupling_size_MHz": 0.191, "highest_NQR_line_MHz": 0.148}, "O": {"Vzz_1e21_V_per_m2": 11.9, "asymmetry": 0.97, "isotope": "17O", "quadrupole_coupling_size_MHz": 7.39, "highest_NQR_line_MHz": 1.96}, "N1": {"Vzz_1e21_V_per_m2": -8.46, "asymmetry": 0.39, "isotope": "14N", "quadrupole_coupling_size_MHz": 4.18, "highest_NQR_line_MHz": 3.54}, "N2": {"Vzz_1e21_V_per_m2": -5.45, "asymmetry": 0.47, "isotope": "14N", "quadrupole_coupling_size_MHz": 2.69, "highest_NQR_line_MHz": 2.33}, "N3": {"Vzz_1e21_V_per_m2": -8.73, "asymmetry": 0.99, "isotope": "14N", "quadrupole_coupling_size_MHz": 4.32, "highest_NQR_line_MHz": 4.31}, "Cl": {"Vzz_1e21_V_per_m2": 34.3, "asymmetry": 0.1, "Vzz_axis": "towards a neighbouring C", "isotope": "35Cl", "quadrupole_coupling_size_MHz": 67.7, "highest_NQR_line_MHz": 33.9}}}, "structure": {"cell": {"a": 6.492, "b": 6.887, "c": 9.235, "alpha": 81.89, "beta": 86.67, "gamma": 71.15}, "sites": [["C", "2i", 0.0282, 0.2529, 0.4729], ["C", "2i", 0.044, 0.127, 0.7303], ["C", "2i", 0.0485, 0.3763, 0.2048], ["C", "2i", 0.1494, 0.1622, 0.599], ["C", "2i", 0.1814, 0.8198, 0.2663], ["C", "2i", 0.1978, 0.6952, 0.522], ["C", "2i", 0.3027, 0.7324, 0.3912], ["C", "2i", 0.4048, 0.3111, 0.2048], ["H", "2i", 0.1364, 0.0576, 0.8289], ["H", "2i", 0.2124, 0.4493, 0.0105], ["H", "2i", 0.2913, 0.6284, 0.6197], ["H", "2i", 0.3251, 0.1144, 0.5935], ["H", "2i", 0.4779, 0.6934, 0.3876], ["H", "2i", 0.433, 0.6946, 0.8331], ["O", "2i", 0.1435, 0.5705, 0.8335], ["N", "2i", 0.1365, 0.2914, 0.3409], ["N", "2i", 0.2254, 0.3877, 0.1197], ["N", "2i", 0.3589, 0.2505, 0.3388], ["Cl", "2i", 0.3169, 0.866, 0.1029]], "relaxed_in": "r²SCAN+rVV10", "starting_structure": "a measured one from the Crystallography Open Database"}, "ground_state": {"method": "r²SCAN+rVV10", "program": "dft", "energy_above_hull_meV_per_atom": 282, "magnetic_order": "none"}, "notes_on_the_results": {"notes": ["By Löwdin's projections, Cl's p orbital along the axis of Vzz holds 1.29 electrons, and the two across it 1.94 each on average. These counts move charge from anions to cations, so they compare only between sites with like neighbours, and to about 0.03 electron. In our tests such counts followed large changes of a gradient, but not always those of about 10%.", "Where the asymmetry is near 1, Vzz's sign and axis say little.", "The remaining notes are on the crystal's structure and ground state.", "Its volume ends 6% smaller than in the measured structure from which it began. The calculation leaves out thermal and zero-point expansion."]}, "run_times": {"this_property": ["r²SCAN+rVV10 single point with electric field gradients (38 atoms, 100 k-points): 23 s on 16 vCPUs (Intel Xeon).", "r²SCAN+rVV10 single point (38 atoms, 100 k-points): 15 s on 16 vCPUs (AMD EPYC).", "Together these used 10 vCPU-minutes."]}}